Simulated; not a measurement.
{"formula": "BaSrAgSn", "space_group": "F-43m", "property": "relaxed structure and formation energy", "method": {"name": "r²SCAN", "program": "dft", "known_error": "On alloys and other crystals with few anions or none in our tests, it missed measured formation enthalpies by 0.05 eV per atom and volumes by 1.5% on average. Its competing phases and elements may have used any of our builds. Put on one zero, their energies agreed within 0.13 meV per atom in nine of ten, but about one magnetic run in fifty ended in another state."}, "notes": ["A learned potential took the relaxation's first steps, and DFT finished it. No distortion of lower symmetry was looked for, except any that an order of spins or orbitals brings, so the crystal may be unstable against one.", "The values with spin–orbit coupling rest on a further run, with no atom moved. All the others leave it out.", "The hull is built from a list of measured and predicted phases of these elements, in the same method. Most of those were relaxed by a learned potential and then loosely by DFT, which in a few left the potential's cell as it was.", "In our tests the cohesive energies of 22 transition metals missed by 0.4 eV per atom on average, and a compound carries its elements' errors in proportion.", "The states at the Fermi level are averaged over about 0.1 eV.", "The formation energy is relative to bcc Ba, fcc Sr (ferromagnetic in r²SCAN, unlike the real metal; the moments lower that metal by about 8 meV per Sr atom), fcc Ag and grey Sn.", "Our list of phases has no other structure of this formula, so none was compared.", "r²SCAN puts grey tin, the reference for Sn, about 0.1 eV per atom too far below white tin, the metal (against the real difference in Mehl et al., arXiv:2010.07168). So a metal's formation energy can be about 0.1 eV too high for each Sn atom, as our fit to measured intermetallics also finds, with a wide scatter. That changes its energy above the hull only where elemental Sn is a competing phase."], "caution": "Some of these results are doubtful; see the notes after them.", "structure": {"cell": {"a": 8.162}, "sites": [["Ba", "4a", 0, 0, 0], ["Sr", "4b", 0.5, 0.5, 0.5], ["Ag", "4c", 0.25, 0.25, 0.25], ["Sn", "4d", 0.75, 0.75, 0.75]], "relaxed_in": "r²SCAN", "before_relaxation": {"source": "a calculated one from the Alexandria database", "space_group": "F-43m", "cell": {"a": 8.199}, "sites": [["Ba", "4a", 0, 0, 0], ["Sr", "4b", 0.5, 0.5, 0.5], ["Ag", "4c", 0.25, 0.25, 0.25], ["Sn", "4d", 0.75, 0.75, 0.75]]}}, "values": {"formation_energy_eV_per_atom": -0.508, "energy_above_hull_meV_per_atom": 108, "cohesive_energy_eV_per_atom": 3.0, "band_gap_eV": 0.0, "states_at_fermi_level_per_eV_per_atom": 0.69, "unenhanced_sommerfeld_coefficient_mJ_per_K2_per_mol_of_atoms": 1.62, "density_g_per_cm3": 5.52, "volume_Å3_per_atom": 33.99, "magnetic_order": "none", "formation_energy_with_spin_orbit_eV_per_atom": -0.51, "band_gap_with_spin_orbit_eV": 0.0, "states_at_fermi_level_with_spin_orbit_per_eV_per_atom": 0.68, "dimensions_of_bonding": 3, "is_polar": false, "nearest_neighbours_Å": {"Ba–Ag": 3.53, "Sr–Ag": 3.53, "Sr–Sn": 3.53}, "neighbours": {"Ba": "4 Ag at 3.53 Å, 4 Sn at 3.53 Å and 6 Sr at 4.08 Å", "Sr": "4 Ag at 3.53 Å, 4 Sn at 3.53 Å and 6 Ba at 4.08 Å", "Ag": "4 Sr at 3.53 Å and 4 Ba at 3.53 Å", "Sn": "4 Sr at 3.53 Å and 4 Ba at 3.53 Å"}, "lowest_mixture_of_other_formulas": [{"formula": "SrAg2", "space_group": "Imma", "share_of_atoms": 0.375, "formation_energy_eV_per_atom": -0.287, "structure_is_from": "the Materials Project"}, {"formula": "BaSrSn", "space_group": "Pnma", "share_of_atoms": 0.375, "formation_energy_eV_per_atom": -0.791, "structure_is_by_analogy": true}, {"formula": "BaSn", "space_group": "Cmcm", "share_of_atoms": 0.25, "formation_energy_eV_per_atom": -0.846, "structure_is_from": "the Materials Project"}], "energy_above_that_mixture_meV_per_atom": 108}, "notes_on_the_results": {"notes": ["In a separate calculation of its elastic constants at 0 K, a strain lowered the structure's energy, so it came out mechanically unstable. These values are for it undistorted.", "No lower state came from starting with parallel or opposed spins."]}, "run_times": {"relaxation_and_ground_state": ["The learned potential PET-MAD, first guess at the structure, which DFT may not use (4 atoms): 15 s on 4 vCPUs (AMD EPYC).", "r²SCAN single point, 6 runs: from 7 s (4 atoms, 6×6×6 k-mesh, light settings) to 32 s (8 atoms, 108 k-points, spin-polarised, light settings) on 4 vCPUs (Intel Xeon), summing to 99 s.", "r²SCAN relaxation, 2 runs (4 atoms): 10 s (7×7×7 k-mesh, 2 steps) and 28 s (12×12×12 k-mesh, 3 steps) on 4 vCPUs (Intel Xeon).", "r²SCAN single point with band energies (4 atoms, 7×7×7 k-mesh, bands at 72 k-points): 18 s on 4 vCPUs (Intel Xeon).", "r²SCAN single point with density of states (4 atoms, 1,024 k-points): 22 s on 4 vCPUs (Intel Xeon).", "r²SCAN+SOC single point with density of states (4 atoms, 1,024 k-points): 15 s on 16 vCPUs (Intel Xeon).", "Together these used 17 vCPU-minutes."]}}